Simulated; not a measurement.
{"formula": "TiVO4", "space_group": "C222_1", "property": "magnetic ground state among collinear orders", "method": {"name": "r²SCAN+U (U = 1.4 eV on Ti and 1 eV on V)", "program": "dft", "known_error": "On oxides and halides with a U in our tests, it told rightly whether a magnet has a net moment or is an antiferromagnet in 158 of 184, missed measured ordered moments by 0.3 μB on average, and gave an order to 10 of 11 that really have none. Its competing phases and elements may have used any of our builds. Put on one zero, their energies agreed within 0.13 meV per atom in nine of ten, but about one magnetic run in fifty ended in another state."}, "notes": ["The moments are spins alone, and a site's is that within a sphere whose radius is about 0.4 of its atom's shortest bond.", "A label such as O3 counts that element's sites, in the structure's order.", "A U can give moments to a compound with one d electron that really has none, as it does the metal SrVO₃, and VO₂, whose ions really pair."], "caution": "Some of these results are doubtful; see the notes after them.", "values": {"magnetic_order": "ferromagnetic", "kind_of_order_is_decided_in_this_method": true, "net_moment_μB_per_formula_unit": 1.0, "magnetisation_T": 0.17, "site_moments_μB": {"V": 0.81, "O3": -0.04}, "list_of_orders": [{"order": "parallel spins", "energy_meV_per_magnetic_atom": 0}, {"order": "spins opposed in none of the V–V pairs at 3.75 Å and all at 5.40 Å", "energy_meV_per_magnetic_atom": 1.3}, {"order": "spins opposed in 1/4 of the V–V pairs at 3.75 Å and 1/4 at 5.40 Å", "energy_meV_per_magnetic_atom": 5.4}, {"order": "spins opposed in half of the V–V pairs at 3.75 Å and half at 5.40 Å", "energy_meV_per_magnetic_atom": 9.5}, {"order": "spins opposed in all of the V–V pairs at 3.75 Å and all at 5.40 Å", "energy_meV_per_magnetic_atom": 19.9}]}, "structure": {"cell": {"a": 5.295, "b": 9.607, "c": 5.304}, "sites": [["Ti", "4a", 0.2399, 0, 0], ["V", "4b", 0, 0.2549, 0.25], ["O", "4b", 0, 0.0372, 0.25], ["O", "4b", 0, 0.4493, 0.25], ["O", "8c", 0.2451, 0.2098, 0.0144]], "relaxed_in": "r²SCAN+U (U = 1.4 eV on Ti and 1 eV on V)", "starting_structure": "a calculated one from the Materials Project"}, "ground_state": {"method": "r²SCAN+U", "program": "dft", "energy_above_hull_meV_per_atom": 30}, "notes_on_the_results": {"notes": ["By their coarse meshes of k-points, the list's energies can be several meV off.", "Another structure of this formula, one from Alexandria in space group C2/m, lies 25 meV per atom below the crystal.", "The pairs that O bridges at over 140° are V–O–V at 3.75 Å (157°).", "This is the lowest state found from 11 collinear starts. The list's distances and energies, per V, are from rougher runs with fewer k-points, on the structure relaxed from parallel spins. With the full k-points, and relaxed only where that promised a gain, the best other state lies 1.3 meV per V higher. The list leaves out further states, from +9.7 up.", "The electrons with a U may settle in several states, and this is the lowest that a search found in this cell."]}}